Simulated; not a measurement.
{"title": "H₂O breaking the last Si–O back bond of (*O)SiF₃, with a second H₂O as the proton's relay, on amorphous SiO₂ with 4.1 OH per nm² (after 2 HF), at site 1", "sort": "cleavage of the last back bond", "process": "chemical etching, by neutral molecules or atoms in a vacuum, with no ions, light or solvent", "equation": "(*O)SiF₃ + H₂O(g) + H₂O(g) → *OH + H₂O(g) + SiF₃(OH)(g)", "notation": "A star marks an atom that is bound to the rest of the solid, a dot a dangling bond, and (g) one molecule or atom in the gas.", "surface": "amorphous SiO₂ with 4.1 OH per nm². On the reacting Si atom, F took the place of OH. The surface had already been through (*O)₃SiF + HF(g) → (*O)₂SiF₂ + *OH. Then came (*O)₂SiF₂ + HF(g) → (*O)SiF₃ + *OH. Each earlier step gave the lowest such product that a search found, whatever its barrier. The values are those of this slab's site 1 alone, and a glass's other sites can differ widely, even with the same formula.", "molecules": ["H₂O, water"], "series": [{"series": "A molecule breaks one of a surface atom's bonds (the proton's relay: H₂O; the surface: amorphous SiO₂ with 4.1 OH per nm²; the site: 1; the bond: to *O (a back bond); the atom's end groups: F₃; the atom's bonds to the solid: 1; the earlier steps: 2 × HF)", "what_changes": "the etchant", "here": "H₂O"}, {"series": "A molecule breaks one of a surface atom's bonds (the etchant: H₂O; the surface: amorphous SiO₂ with 4.1 OH per nm²; the site: 1; the bond: to *O (a back bond); the atom's end groups: F₃; the atom's bonds to the solid: 1; the earlier steps: 2 × HF)", "what_changes": "the proton's relay", "here": "H₂O"}, {"series": "A molecule breaks one of a surface atom's bonds (the etchant: H₂O; the proton's relay: H₂O; the atom's end groups: F₃; the atom's bonds to the solid: 1; the earlier steps: 2 × HF; the kind of bond: one to the solid)", "what_changes": "the surface and its site", "here": "amorphous SiO₂ with 4.1 OH per nm²; site 1; (*O)SiF₃; bond to *O (a back bond)"}, {"series": "A molecule breaks one of a surface atom's bonds (the etchant: H₂O; the proton's relay: H₂O; the surface: amorphous SiO₂ with 4.1 OH per nm²; the site: 1; the atom's end groups at first: F; the kind of bond: one to the solid; the earlier steps' gas: HF)", "what_changes": "the number of earlier steps on that atom", "here": "2, (*O)SiF₃, bond to *O (a back bond)"}], "method": {"slab": "The slab was cut from a glass that the learned potential PET-MAD-S 1.6 quenched from the melt, and that r²SCAN+rVV10 relaxed to zero stress. Its lower part is held, and the cut bonds there are capped with H or OH. That potential chose which silanols to condense, and annealed the top, and r²SCAN+rVV10 then chose among several forms. For this record DFT relaxed all but the 34 held atoms of the slab's 104 (Si₂₉H₁₃O₅₉F₃), in a periodic cell of 12.05 by 12.04 Å at 91° (1.45 nm²) that is 30 Å high. The cell's sides and the held atoms' places were set beforehand, with our DFT code, another plane-wave PAW code.", "dft": "Plane-wave PAW DFT in VASP 6.6.1, with a cutoff of 500 eV, the Γ point alone, Gaussian smearing of 0.01 eV and a dipole correction. Each gas is one molecule in a box, at the same cutoff. The PAW datasets are VASP's F_GW_new, H_GW, O_GW_new and Si, whose projectors are applied in real space on slabs. Structures were converged on r²SCAN+rVV10's own forces, to 0.03 eV/Å unless a doubt says otherwise, by our optimiser, in which a learned potential only chooses the next point. Each energy is then a single point from a fresh start, with its total moment held at a whole number. Where a closed shell on a slab had orbitals that polarise easily, or a narrow gap, a start with opposed moments was tried too, and a triplet if that won, if the gap was narrow or, in r²SCAN+rVV10, if one atom had filled and empty levels close together. A molecule with a small gap was tried at other total moments. Other methods began from r²SCAN+rVV10's moments, and on a slab kept an open shell's total. The lowest state is given, and that search can miss a lower one. The values in HSE06-D3(BJ), rev-vdW-DF2 and RPBE are such single points on r²SCAN+rVV10's structures, and not those methods' own minima or saddles. RPBE has no dispersion term, so can put a state that dispersion binds, as it does a large adsorbed molecule, far too high. Short launches in RPBE start each run, seed its spins, and print the charges of r²SCAN+rVV10's orbitals, which they then hold still. Their energies and forces, of which VASP can warn, aren't used. HSE06's exact exchange is on VASP's coarser grid (PRECFOCK = Fast), which by an estimate puts about 1% of such cases off by 0.02 to 0.05 eV, or over 10% of a small value.", "search": "Paths were searched with the potential PET-MAD (PET-MAD-S 1.6, learned from r²SCAN without spin), with D3(BJ) added. From 1 choice of reacting atoms it relaxed 179 poses with the bonds half made, tried to climb from 27 of them to saddles, and drove the bonds from 16 other starts, and found 23 paths, repeats included. 8 of the lowest paths were then tried in DFT. The record gives one that runs downhill from the gas if there is one, and otherwise the lowest, preferring those without side reactions. Each saddle has a negative curvature in DFT, and was followed down on both sides. A lower path, or another reaction altogether, may exist. Any barrier between the gas and the path's start wasn't searched for in DFT. Beside those counts, a second search from 40 new starts, with another learned potential, offered DFT two further paths. The lowest product was also sought by a second search, from new starts. Adsorbed forms were then sought again, by 236 relaxations on PET-MAD, this time also keeping those in which a proton passes to a base. DFT relaxed none of the new forms.", "clusters": "A value “on a cluster” is the slab's in HSE06-D3(BJ), plus the named method's less HSE06-D3(BJ)'s on H7F3O3Si2, which is cut from each structure around the reacting atoms, with H on its 3 cut bonds. A gas is its own cluster. Those runs are PySCF's, all-electron and scalar-relativistic (X2C), with density fitting and no counterpoise correction. The functionals are in x2c-TZVPPall with added diffuse functions, and the VV10 and rVV10 terms are evaluated on densities that were converged without them. CCSD(T) is on restricted Hartree–Fock orbitals in x2c-TZVPPall, with a frozen core, and without the empty natural orbitals that MP2 and HSE06 hardly fill. MP2 adds those orbitals and the step to x2c-QZVPPall with diffuse functions, without extrapolating. Whatever the cluster leaves out, such as most of a molecule's binding by dispersion, stays the hybrid's. As a test of the cut, the change from r²SCAN+rVV10 to HSE06-D3(BJ) in the barrier differs by 0.04 eV between cluster and slab, or 5% of that value. In six steps of deposition, ωB97M-V's values on a cluster lay a mean 0.07 eV (6%) from its values on the whole slab in our DFT code, mostly binding more, and 0.19 eV (25%) for one adsorption.", "zero_point_terms": "They are harmonic, from the vibrations of 12 atoms at and around the reacting bonds, with all the others held. DFT's are from central differences of 0.03 Å, which soften the turning of an X–H, so that a free H₂'s or HF's reads up to about 200i cm⁻¹. "}, "known_errors": ["Where 17 saddles from the same search were set against experiments, mostly for small molecules on silicon and metals, r²SCAN+rVV10's energy from the gas was off by 0.38 eV on average (70% of their mean size), and too low in 16. Against seven measured activation energies of eliminations from silanes, halodisilanes and germanes in the gas, r²SCAN+rVV10 with zero-point terms was off by 0.18 eV on average (8%), and missed our mark on the changes between like reactions (0.28 eV off, or about 100% of their mean size). On those molecules ωB97M-V (7%) and CCSD(T) (5%) met our marks. The highest step of one atom's removal didn't predict the measured activation energies of eight whole etches of Si and SiO₂, and missed our mark. Three of those, all by halogens or their atoms, had a stage for which no path to a stable product was found, and the other five were off by 0.8 eV on average (about 80%). These checks, and any counts of repeated searches, are from calculations in our DFT code, another code. The quickest 26 of 28 steps that were searched afresh in both codes had the same sort of outcome, though in one a search found only a part of the path. Their r²SCAN+rVV10 barriers and other energies differed by a mean 0.018 eV (under 2%), and by at most 0.05 eV but for two reaction energies (0.13 and 0.28 eV), whose searches probably found different products. The other 2 weren't compared.", "In a random 44 steps with a whole barrier, a harder search from another seed moved that by a mean 0.04 eV (3%), and lowered no highest saddle by over 0.05 eV, but in two it found only a barrier 0.3 or 0.5 eV (5 or 48%) higher. Of eight with a partial or stray path, it lowered one by 1.05 eV (75% of those barriers' mean). Of 11 with no barrier, it gave a saddle in one. ", "Energies are electronic ones, extrapolated to no smearing, with no zero-point, thermal or entropy terms and no spin–orbit coupling. They hold for this slab and coverage, and the slab's size wasn't varied for this case.", "A lower adsorbed form may still lie nearby. ", "A surface that earlier steps prepared may not be in its lowest form. "], "doubts": ["This is one patch of 1.5 nm² of one glass, whose sites differ from each other and from other patches'. It has strained small rings, and hollows about 5 Å deep."], "reacting_bonds": {"mechanism_searched": "The reacting Si atom gains OH, and the O atom from which it parts gains H. The proton goes by way of a second H₂O, which takes it and gives up one of its own.", "site_and_mechanism": "by a relay", "bonds_to_form": ["Si74–O105", "O108–H106", "O78–H109"], "bonds_to_break": ["O105–H106", "O108–H109", "Si74–O78"]}, "outcome": "Two saddles were found on the path. The step's largest rise is from the adsorbed complex to the products apart.", "values": [{"quantity": "barrier", "definition": "The energy of saddle 2 less that of the adsorbed complex. It's the path's largest rise from a minimum to a later saddle. The path itself starts 0.07 eV above the latter, and no barrier between those two was calculated. Each method takes its own largest such value, among the sound states that it calculated, so in CCSD(T) on a cluster and RPBE it's from the adsorbed complex to saddle 1.", "eV": {"r²SCAN+rVV10": 0.72, "CCSD(T) on a cluster": 0.8, "HSE06-D3(BJ)": 0.75, "rev-vdW-DF2": 0.68, "RPBE": 0.51, "ωB97M-V on a cluster": 0.77}, "agreement": "The slab's 3 methods with dispersion span 0.07 eV, or 10% of r²SCAN+rVV10's value.", "zero_point_term_to_add_eV": {"r²SCAN+rVV10": -0.09}}, {"quantity": "saddle's energy from the gas", "definition": "The energy of saddle 2 less that of the reactants apart. It's negative where the saddle lies below the gas's level. Each method takes its own largest such value, among the sound states that it calculated, so in CCSD(T) on a cluster and RPBE it's from the reactants apart to saddle 1.", "eV": {"r²SCAN+rVV10": -0.62, "CCSD(T) on a cluster": -0.29, "HSE06-D3(BJ)": -0.42, "rev-vdW-DF2": -0.48, "RPBE": 0.31, "ωB97M-V on a cluster": -0.44}, "agreement": "The slab's 3 methods with dispersion agree on the sign, and span 0.20 eV, or 32% of r²SCAN+rVV10's value. RPBE, without dispersion, has the opposite sign to r²SCAN+rVV10.", "zero_point_term_to_add_eV": {"r²SCAN+rVV10": 0.18}}, {"quantity": "reverse barrier", "definition": "The energy of saddle 2 less that of the path's end. It's the largest such rise on the way back from the path's end. Each method takes its own largest such value, among the sound states that it calculated, so in CCSD(T) on a cluster and RPBE it's from the path's end to saddle 1.", "eV": {"r²SCAN+rVV10": 0.27, "CCSD(T) on a cluster": 0.36, "HSE06-D3(BJ)": 0.31, "rev-vdW-DF2": 0.3, "RPBE": 0.38, "ωB97M-V on a cluster": 0.29}, "agreement": "The slab's 3 methods with dispersion span 0.04 eV, or 15% of r²SCAN+rVV10's value.", "zero_point_term_to_add_eV": {"r²SCAN+rVV10": -0.01}}, {"quantity": "largest rise", "definition": "Each method's own largest rise from one state to a later one, between the reactants and the products, among the states that it calculated. In r²SCAN+rVV10 it's from the adsorbed complex to the products apart.", "eV": {"r²SCAN+rVV10": 1.49, "CCSD(T) on a cluster": 1.28, "HSE06-D3(BJ)": 1.32, "rev-vdW-DF2": 1.25, "RPBE": 0.51, "ωB97M-V on a cluster": 1.36}, "agreement": "The slab's 3 methods with dispersion span 0.24 eV, or 16% of r²SCAN+rVV10's value.", "zero_point_term_to_add_eV": {"r²SCAN+rVV10": -0.21}}, {"quantity": "adsorption energy", "definition": "The energy of the adsorbed complex less that of the reactants apart. It's negative where the gas binds, before it reacts. Only places near the reacting sites were searched.", "eV": {"r²SCAN+rVV10": -1.34, "CCSD(T) on a cluster": -1.09, "HSE06-D3(BJ)": -1.16, "rev-vdW-DF2": -1.16, "RPBE": -0.19, "ωB97M-V on a cluster": -1.21}, "agreement": "The slab's 3 methods with dispersion agree on the sign, and span 0.18 eV, or 13% of r²SCAN+rVV10's value. RPBE, without dispersion, has the same sign as r²SCAN+rVV10.", "zero_point_term_to_add_eV": {"r²SCAN+rVV10": 0.26}}, {"quantity": "reaction energy", "definition": "The energy of the products apart less that of the reactants apart. It's negative where the step releases energy. The surface after was relaxed from this path's end, and may not be in its lowest form.", "eV": {"r²SCAN+rVV10": 0.15, "CCSD(T) on a cluster": 0.19, "HSE06-D3(BJ)": 0.16, "rev-vdW-DF2": 0.09, "RPBE": -0.13, "ωB97M-V on a cluster": 0.16}, "agreement": "The slab's 3 methods with dispersion agree on the sign, and span 0.07 eV, or 47% of r²SCAN+rVV10's value. RPBE, without dispersion, has the opposite sign to r²SCAN+rVV10.", "zero_point_term_to_add_eV": {"r²SCAN+rVV10": 0.05}}, {"quantity": "reaction energy before anything leaves", "definition": "The energy of the path's end less that of the reactants apart.", "eV": {"r²SCAN+rVV10": -0.89, "CCSD(T) on a cluster": -0.65, "HSE06-D3(BJ)": -0.73, "rev-vdW-DF2": -0.78, "RPBE": -0.07, "ωB97M-V on a cluster": -0.73}, "agreement": "The slab's 3 methods with dispersion agree on the sign, and span 0.16 eV, or 18% of r²SCAN+rVV10's value. RPBE, without dispersion, has the same sign as r²SCAN+rVV10.", "zero_point_term_to_add_eV": {"r²SCAN+rVV10": 0.18}}, {"quantity": "desorption energy of what leaves", "definition": "The energy of the products apart less that of the path's end. It includes the surface's relaxation afterwards, and no barrier to it was searched for.", "eV": {"r²SCAN+rVV10": 1.04, "CCSD(T) on a cluster": 0.84, "HSE06-D3(BJ)": 0.89, "rev-vdW-DF2": 0.87, "RPBE": -0.06, "ωB97M-V on a cluster": 0.89}, "agreement": "The slab's 3 methods with dispersion agree on the sign, and span 0.17 eV, or 16% of r²SCAN+rVV10's value. RPBE, without dispersion, has the opposite sign to r²SCAN+rVV10.", "zero_point_term_to_add_eV": {"r²SCAN+rVV10": -0.13}}], "rate_constants": {"about": "log₁₀ of rates in s⁻¹ over one saddle at one site, by harmonic transition-state theory. Each takes its method's energies, and r²SCAN+rVV10's quantum vibrations of the atoms that the zero-point terms cover, with those under 50 cm⁻¹ raised to that. The spread is that of the methods with dispersion. It isn't the whole error, since tunnelling, other paths, anharmonic motion and the other atoms' entropy are left out. None is given where a barrier is too low for the theory, or from a molecule that the method binds by under 3kT. They haven't been checked against measurements, and aren't rates of growth or etching.", "tables": [{"of": "From the adsorbed complex over saddle 2. The molecule can desorb instead, so this doesn't rank gases by how readily they react. The products lie above this saddle, so the whole step can be far slower. In CCSD(T) on a cluster another of the path's rises is larger, so there the step can be slower than this.", "rates": [{"celsius": 25, "log10_per_second": {"r²SCAN+rVV10": 2.8, "CCSD(T) on a cluster": 2.1, "HSE06-D3(BJ)": 2.3, "rev-vdW-DF2": 3.5, "RPBE": null, "ωB97M-V on a cluster": 2.0}, "spread_in_decades": 1.5}, {"celsius": 250, "log10_per_second": {"r²SCAN+rVV10": 7.7, "CCSD(T) on a cluster": 7.3, "HSE06-D3(BJ)": 7.4, "rev-vdW-DF2": 8.1, "RPBE": null, "ωB97M-V on a cluster": 7.2}, "spread_in_decades": 0.9}, {"celsius": 600, "log10_per_second": {"r²SCAN+rVV10": 10.3, "CCSD(T) on a cluster": 10.1, "HSE06-D3(BJ)": 10.2, "rev-vdW-DF2": 10.6, "RPBE": null, "ωB97M-V on a cluster": 10.1}, "spread_in_decades": 0.5}]}, {"of": "Backwards from the path's end over saddle 2. The molecule can desorb instead, so this doesn't rank gases by how readily they react. In CCSD(T) on a cluster another of the path's rises is larger, so there the step can be slower than this.", "rates": [{"celsius": 25, "log10_per_second": {"r²SCAN+rVV10": 7.8, "CCSD(T) on a cluster": 6.9, "HSE06-D3(BJ)": 7.0, "rev-vdW-DF2": 7.3, "RPBE": null, "ωB97M-V on a cluster": 7.4}, "spread_in_decades": 0.9}, {"celsius": 250, "log10_per_second": {"r²SCAN+rVV10": 9.7, "CCSD(T) on a cluster": 9.2, "HSE06-D3(BJ)": 9.3, "rev-vdW-DF2": 9.4, "RPBE": null, "ωB97M-V on a cluster": 9.5}, "spread_in_decades": 0.5}, {"celsius": 600, "log10_per_second": {"r²SCAN+rVV10": 10.8, "CCSD(T) on a cluster": 10.5, "HSE06-D3(BJ)": 10.5, "rev-vdW-DF2": 10.6, "RPBE": null, "ωB97M-V on a cluster": 10.6}, "spread_in_decades": 0.3}]}]}, "notes": ["Where two minima follow each other on the path, the saddle between them wasn't located. They can differ in conformation or in bonding.", "A separate search over sites and conformers found no product of this equation alone that lies more than 0.05 eV below this path's."], "states": {"about": "All of these are r²SCAN+rVV10's, unless a key names another method. An atom's number is its place in the cell, and a bonded neighbour is any atom within about 1.3 times the sum of the covalent radii, which at a saddle can be a mere contact. Energies count from the surface before the step, with any arriving gas far away. An imaginary wavenumber is from DFT's curvature along a direction that the optimiser's model gave, so its size is roughly a lower limit. Stiff vibrations are the harmonic ones above 1300 cm⁻¹, of the atoms around the reacting bonds alone. A slab's gap and edges are those of the whole thin slab at its k-points, surface states and underside included, so they aren't the material's own. Where a molecule has no bound empty level, its LUMO is a state of its box. The dipole is the whole cell's, and is positive where its positive end is on top. Bader's charges are from VASP's smooth valence density, in basins that critic2 found, and in tests lay up to 0.23 e from those of our DFT code (about 6% of Si's, and 10% of H's). ", "in_order": [{"state": "the surface before the step", "is": "a minimum", "lengths_Å": {"Si74–O78": 1.6}, "bonded_neighbours_Å": {"Si74": "F100 1.56, F103 1.57, F101 1.57, O78 1.60", "O78": "Si74 1.60, Si71 1.63"}, "bader_charges_e": {"Si74": 3.28, "O78": -1.62}, "gap_eV": {"r²SCAN+rVV10": 6.43, "HSE06-D3(BJ)": 7.52}, "band_edges_from_the_vacuum_eV": {"r²SCAN+rVV10": {"highest_filled": -8.19, "lowest_empty": -1.76}, "HSE06-D3(BJ)": {"highest_filled": -9.15, "lowest_empty": -1.63}}, "dipole_e_Å": -0.35, "angles_deg": {"Si74–O78–Si71": 142}}, {"state": "the first arriving gas", "is": "a molecule of H₂O", "lengths_Å": {"O105–H106": 0.96}, "stiff_vibrations_per_cm": [1629, 3778, 3882], "bonded_neighbours_Å": {"O105": "H106 0.96, H107 0.96", "H106": "O105 0.96"}, "bader_charges_e": {"O105": -1.25, "H106": 0.62}, "homo_lumo_gap_eV": {"r²SCAN+rVV10": 7.19, "HSE06-D3(BJ)": 7.95}}, {"state": "the second arriving gas", "is": "a molecule of H₂O", "lengths_Å": {"O108–H109": 0.96}, "stiff_vibrations_per_cm": [1629, 3778, 3882], "bonded_neighbours_Å": {"O108": "H109 0.96, H110 0.96", "H109": "O108 0.96"}, "bader_charges_e": {"O108": -1.25, "H109": 0.62}, "homo_lumo_gap_eV": {"r²SCAN+rVV10": 7.19, "HSE06-D3(BJ)": 7.95}}, {"state": "the adsorbed complex", "is": "a minimum off the path, the lowest that was found with the gas whole, which may lie at another site", "energy_eV": -1.34, "lengths_Å": {"O108–H106": 2.16, "O105–H106": 0.98, "O108–H109": 0.97, "O105–Si74": 1.96, "O108–H91": 1.64}, "stiff_vibrations_per_cm": [1638, 1693, 3271, 3590, 3617, 3741], "bonded_neighbours_Å": {"Si74": "F101 1.58, F100 1.61, F103 1.66, O78 1.63, O105 1.96", "H91": "O90 0.99", "O105": "H106 0.98, H107 0.99, Si74 1.96", "H106": "O105 0.98", "O108": "H110 0.97, H109 0.97", "H109": "O108 0.97"}, "bader_charges_e": {"Si74": 3.29, "H91": 0.71, "O105": -1.36, "H106": 0.7, "O108": -1.32, "H109": 0.67, "sum over the atoms from the gas": 0.05}, "gap_eV": {"r²SCAN+rVV10": 6.42, "HSE06-D3(BJ)": 7.58}, "dipole_e_Å": -0.54}, {"state": "the path's start", "is": "a minimum", "energy_eV": -1.27, "lengths_Å": {"Si74–O105": 1.86, "O108–H106": 1.58, "O78–H109": 3.96, "O105–H106": 1.01, "O108–H109": 0.96, "Si74–O78": 1.64}}, {"state": "saddle 1", "is": "a saddle", "energy_eV": -0.66, "lengths_Å": {"Si74–O105": 1.71, "O108–H106": 1.1, "O78–H109": 1.82, "O105–H106": 1.36, "O108–H109": 0.99, "Si74–O78": 1.73}, "angles_deg": {"H106–O105–Si74": 120, "O78–Si74–O105": 86, "O105–H106–O108": 160, "H109–O108–H106": 94, "O108–H109–O78": 133, "Si74–O78–H109": 115}, "stiff_vibrations_per_cm": [1413, 1541, 1719, 1984, 3003, 3381, 3812], "bonded_neighbours_Å": {"Si74": "F101 1.61, F100 1.64, F103 1.66, O105 1.71, O78 1.73", "O78": "Si71 1.61, Si74 1.73", "O105": "H107 0.96, Si74 1.71", "H106": "O108 1.10", "O108": "H109 0.99, H110 1.01, H106 1.10", "H109": "O108 0.99"}, "bader_charges_e": {"Si74": 3.29, "O78": -1.6, "O105": -1.42, "H106": 0.69, "O108": -1.32, "H109": 0.71}, "gap_eV": {"r²SCAN+rVV10": 6.42, "HSE06-D3(BJ)": 7.56}, "dipole_e_Å": -0.54}, {"state": "intermediate 1", "is": "a minimum", "energy_eV": -0.73, "lengths_Å": {"Si74–O105": 1.65, "O108–H106": 0.97, "O78–H109": 1.12, "O105–H106": 2.05, "O108–H109": 1.31, "Si74–O78": 1.88}}, {"state": "intermediate 2", "is": "a minimum", "energy_eV": -0.78, "lengths_Å": {"Si74–O105": 1.63, "O108–H106": 0.97, "O78–H109": 1.06, "O105–H106": 2.67, "O108–H109": 1.44, "Si74–O78": 1.91}}, {"state": "saddle 2", "is": "a saddle", "energy_eV": -0.62, "lengths_Å": {"Si74–O105": 1.61, "O108–H106": 0.96, "O78–H109": 1.02, "O105–H106": 2.86, "O108–H109": 1.59, "Si74–O78": 2.38}, "angles_deg": {"H106–O105–Si74": 127, "O78–Si74–O105": 78, "O105–H106–O108": 112, "H109–O108–H106": 102, "O108–H109–O78": 169, "Si74–O78–H109": 114}, "stiff_vibrations_per_cm": [1311, 1653, 2815, 3582, 3796, 3830], "bonded_neighbours_Å": {"Si74": "F101 1.57, F103 1.58, F100 1.61, O105 1.61", "O78": "H109 1.02, Si71 1.64", "O105": "H107 0.96, Si74 1.61", "H106": "O108 0.96", "O108": "H106 0.96, H110 0.98", "H109": "O78 1.02"}, "bader_charges_e": {"Si74": 3.27, "O78": -1.51, "O105": -1.46, "H106": 0.64, "O108": -1.27, "H109": 0.7}, "gap_eV": {"r²SCAN+rVV10": 6.34, "HSE06-D3(BJ)": 7.42}, "dipole_e_Å": -0.14}, {"state": "the path's end", "is": "a minimum", "energy_eV": -0.89, "lengths_Å": {"Si74–O105": 1.59, "O108–H106": 0.96, "O78–H109": 1.0, "O105–H106": 4.48, "O108–H109": 1.68, "Si74–O78": 3.01}, "stiff_vibrations_per_cm": [1645, 3118, 3419, 3558, 3817], "bonded_neighbours_Å": {"Si74": "F101 1.57, F103 1.58, F100 1.59, O105 1.59", "O78": "H109 1.00, Si71 1.63", "O105": "H107 0.98, Si74 1.59", "H106": "O108 0.96", "O108": "H106 0.96, H110 0.98", "H109": "O78 1.00"}, "bader_charges_e": {"Si74": 3.27, "O78": -1.48, "O105": -1.49, "H106": 0.64, "O108": -1.28, "H109": 0.68}, "gap_eV": {"r²SCAN+rVV10": 6.47, "HSE06-D3(BJ)": 7.59}, "dipole_e_Å": -0.35}, {"state": "the surface after the step", "is": "a minimum", "lengths_Å": {"O78–H109": 0.98}, "stiff_vibrations_per_cm": [3497], "bonded_neighbours_Å": {"O78": "H109 0.98, Si71 1.62", "H109": "O78 0.98"}, "bader_charges_e": {"O78": -1.51, "H109": 0.71}, "gap_eV": {"r²SCAN+rVV10": 6.44, "HSE06-D3(BJ)": 7.53}, "band_edges_from_the_vacuum_eV": {"r²SCAN+rVV10": {"highest_filled": -7.96, "lowest_empty": -1.52}, "HSE06-D3(BJ)": {"highest_filled": -8.92, "lowest_empty": -1.39}}, "dipole_e_Å": -0.16}, {"state": "the first leaving gas", "is": "a molecule of H₂O", "lengths_Å": {"O108–H106": 0.96}, "stiff_vibrations_per_cm": [1634, 3778, 3881], "bonded_neighbours_Å": {"H106": "O108 0.96", "O108": "H106 0.96, H110 0.96"}, "bader_charges_e": {"H106": 0.61, "O108": -1.22}, "homo_lumo_gap_eV": {"r²SCAN+rVV10": 7.2, "HSE06-D3(BJ)": 7.96}}, {"state": "the second leaving gas", "is": "a molecule of SiHOF₃", "lengths_Å": {"Si74–O105": 1.6}, "stiff_vibrations_per_cm": [3877], "bonded_neighbours_Å": {"Si74": "F103 1.56, F101 1.57, F100 1.57, O105 1.60", "O105": "H107 0.96, Si74 1.60"}, "bader_charges_e": {"Si74": 3.28, "O105": -1.45}, "homo_lumo_gap_eV": {"r²SCAN+rVV10": 8.55, "HSE06-D3(BJ)": 9.34}}]}, "structures": {"about": "Positions in Å of the reacting groups and the atoms that hold them, with the vacuum along +z. The minima and saddles are r²SCAN+rVV10's. The slab is periodic in its plane, so two bonded atoms may be printed a cell apart.", "the path's start": "Si71 10.85 0.43 14.56; Si74 9.49 1.50 16.99; O78 9.71 0.49 15.72; F100 8.55 2.82 16.90; F101 10.00 1.02 18.41; F103 10.83 2.44 16.67; O105 7.87 0.65 17.35; H106 7.93 -0.34 17.55; H107 7.28 0.75 16.57; O108 7.79 -1.91 17.70; H109 8.48 -2.45 18.08; H110 7.65 -2.22 16.79", "saddle 1": "Si71 11.00 0.50 14.57; Si74 10.01 1.68 17.20; O78 10.12 0.52 15.91; F100 9.64 2.77 18.36; F101 11.52 1.42 17.70; F103 10.01 2.91 16.08; O105 8.78 0.67 17.83; H106 8.63 -0.60 17.38; H107 8.39 1.01 18.65; O108 8.84 -1.54 16.85; H109 9.61 -1.17 16.35; H110 8.15 -1.69 16.13", "saddle 2": "Si71 10.84 0.28 14.55; Si74 8.67 2.07 16.80; O78 9.64 0.21 15.67; F100 8.01 3.37 17.47; F101 10.16 2.16 17.31; F103 8.54 2.48 15.28; O105 7.82 0.83 17.38; H106 8.58 -1.92 17.39; H107 6.90 1.04 17.60; O108 9.39 -2.07 16.89; H109 9.64 -0.65 16.21; H110 9.13 -2.73 16.22", "the path's end": "Si71 10.73 0.28 14.57; Si74 8.77 2.83 16.86; O78 9.46 0.19 15.58; F100 8.56 4.21 17.62; F101 10.08 2.23 17.49; F103 9.08 3.19 15.36; O105 7.46 1.95 17.06; H106 9.02 -2.21 17.61; H107 7.04 1.50 16.30; O108 9.68 -2.08 16.92; H109 9.59 -0.54 16.25; H110 9.46 -2.74 16.24"}, "run_times": ["search for the lowest product with the learned potential PET-MAD and D3(BJ), 4 runs (102 to 110 atoms): 634 to 963 s each on 16 vCPUs (AMD EPYC).", "relaxations with the learned potential PET-MAD and D3(BJ) (104 atoms): 685 s on 8 vCPUs (Intel Xeon).", "search for the step's paths with the learned potential PET-MAD and D3(BJ) (110 atoms): 10,681 s on 16 vCPUs (AMD EPYC).", "starts for a second search with the learned potential PET-MAD and D3(BJ) (110 atoms): 724 s on 8 vCPUs (AMD EPYC).", "searches for saddles and their ends with a learned potential, and not DFT (110 atoms): 246 s on one shared H100.", "single points on a second search's paths with the learned potential PET-MAD and D3(BJ) (110 atoms): 326 s on 4 vCPUs (AMD EPYC).", "first guesses at the step's saddles with the learned potential PET-MAD and D3(BJ) (107 atoms): 471 s on 16 vCPUs (AMD EPYC).", "relaxations with a learned potential, and not DFT (101 atoms): 47 s on one shared H100.", "checks of the proposed structures with the learned potential PET-MAD and D3(BJ) (107 atoms): 65 s on 8 vCPUs (AMD EPYC).", "search for adsorbed complexes with the learned potential PET-MAD and D3(BJ), 2 runs (110 atoms): 745 to 858 s each on 16 vCPUs (Intel Xeon).", "single points of a molecule or a capped cluster in HSE06-D3(BJ), ωB97M-V, r²SCAN+rVV10, in a triple-zeta basis, in PySCF, 9 runs (3 to 15 atoms): 12 to 108 s each on 8 vCPUs (AMD EPYC).", "CCSD(T) of a molecule or a capped cluster in a triple-zeta basis, with MP2 in a quadruple-zeta one, in PySCF, 5 runs (3 to 9 atoms): 6 to 102 s each on 8 vCPUs (AMD EPYC).", "CCSD(T) of a molecule or a capped cluster in a triple-zeta basis, with MP2 in a quadruple-zeta one, in PySCF, 4 runs (15 atoms): 329 to 462 s each on 16 vCPUs (AMD EPYC, Intel Xeon)."]}